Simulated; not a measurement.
{"formula": "Fe2SeS", "space_group": "P4mm", "property": "magnetic ground state among collinear orders", "method": {"name": "r²SCAN+rVV10", "program": "dft", "known_error": "On insulators without a U in our tests, it told rightly whether a magnet has a net moment or is an antiferromagnet in 124 of 135, missed measured ordered moments by 0.4 μB on average, and gave an order to 9 of 22 that really have none. Its competing phases and elements may have used one too. Put on one zero, their energies agreed within 0.13 meV per atom in nine of ten, but about one magnetic run in fifty ended in another state."}, "notes": ["The moments are spins alone, and a site's is that within a sphere whose radius is about 0.4 of its atom's shortest bond.", "In square sheets of Fe in tetrahedra, r²SCAN gives moments that are too large, and often a gap. Real crystals with such sheets are mostly metals, with smaller moments or, as in FeSe and LiFeAs, no magnetic order."], "caution": "Some of these results are doubtful; see the notes after them.", "structure": {"cell": {"a": 3.865, "c": 5.262}, "sites": [["Fe", "2c", 0.5, 0, 0], ["Se", "1a", 0, 0, 0.277], ["S", "1b", 0.5, 0.5, 0.7658]], "relaxed_in": "r²SCAN+rVV10", "starting_structure": "a calculated one from the Open Quantum Materials Database"}, "values": {"magnetic_order": "antiferromagnetic", "kind_of_order_is_decided_in_this_method": true, "net_moment_μB_per_formula_unit": 0.0, "site_moments_μB": {"Fe": [2.96, -2.96]}, "list_of_orders": [{"order": "the ground state's order (spins opposed in half of the Fe–Fe pairs at 2.73 Å and all at 5.26 Å)", "energy_meV_per_magnetic_atom": -390}, {"order": "spins opposed in half of the Fe–Fe pairs at 2.73 Å and none at 5.26 Å", "energy_meV_per_magnetic_atom": -387}, {"order": "spins opposed in all of the Fe–Fe pairs at 2.73 Å and all at 5.26 Å", "energy_meV_per_magnetic_atom": -195}, {"order": "spins opposed in all of the Fe–Fe pairs at 2.73 Å and none at 5.26 Å", "energy_meV_per_magnetic_atom": -193}, {"order": "parallel spins", "energy_meV_per_magnetic_atom": 0}]}, "ground_state": {"method": "r²SCAN+rVV10", "program": "dft", "energy_above_hull_meV_per_atom": 0}, "notes_on_the_results": {"notes": ["By their coarse meshes of k-points, the list's energies can be several meV off.", "Spins are opposed in half of the Fe–Fe pairs at 2.73 Å and in all at 3.87 Å. The spins form alternating (111) layers, 2.4 Å apart.", "This is the lowest state found from 24 collinear starts. The list's distances and energies, per Fe, are from rougher runs with fewer k-points, on one structure close to the final one. With the two compared states relaxed and with the full k-points, this state lies 358 meV per Fe below parallel spins. The list leaves out further states, from +2.2 up. In the list, the state at 0 is a metal.", "In its magnetic order, a distortion strains the crystal by up to 2.3%, which is averaged out in the structure that is given."]}}